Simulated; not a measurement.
{"material": "CuZn(110) on Mo₂N(001) (anti-anatase structure)", "family": "metal films on conducting carbides and nitrides", "design": {"metal": "CuZn(110)", "substrate": "Mo2N(001)"}, "interface": "CuZn(110) on Mo₂N(001) (anti-anatase structure)", "metal_structure": "caesium chloride", "model": "A clean film on a clean face, at 0 K. It is strained to a common cell with at least six of its atoms to a layer, and never to a smaller one or a multiple of that, even where the two lattices match, so it usually meets the face at many different sites. The work of adhesion is the work to part them, or twice the metal's surface energy if that is less. The contact angle follows from it by the Young–Dupré equation.", "method": "r²SCAN+rVV10 with PAW at 450 eV, in the DFT code. The learned potential PET-MAD searched for the face's reconstruction and the film's placing, and DFT relaxed the lowest that it found, with the ceramic's lower half held and the film's outer layers rigid. There is no dipole correction. Each material's crystal and surface energy, and an insulator's band edges, were calculated once beforehand, and aren't among this design's timed runs.", "check_against_measurements": {"summary": "The work of adhesion was compared with published wetting, mostly read at second hand (Samsonov 1980, Xiao 1996, Nicholas 1998, Frage 2002, and others). Nearly all is of liquid drops, whose works were divided by 0.78, the median ratio of the liquids' measured tensions to the calculated surface energies. Only six pairs on these crystals were scored, too few for a verdict. Changes between Ag, Cu, Co and Ni on TiN were 0.89 J/m² off, against 1.68 for predicting none. The one change of substrate was 2.7 J/m² off, against a single doubtful angle for Co on ZrN, so the least change is supported only for a change of metal. On TiN and TiC, Ag, Cu, Co and Sn came out 0.5 to 1.2 J/m² too high. Pairs that reacted in the laboratory or were disputed were left out, though some are allowed here, such as Co on TiC. The angle was not scored, and the height is unchecked. Those six are all on the rock salt structure. Two that were found later, Cu on Mo₂C and Ag on Ti₂SnC, were missed by 0.1 and 0.2 J/m². The second was calculated to wet fully, so its value is just twice silver's surface energy. The other structures are unchecked, as are films of Sb, Bi and compounds.", "properties": {"work of adhesion": {"bar": "missed, with an error in a change of 1.30 J/m² where at most 0.45 was allowed, on 4 independent changes where 8 were needed", "least_change_taken_as_resolved": "1.5 J/m²"}}}, "warnings": ["The film is perfectly ordered, and none of its elements is let gather at a face. Its contact angle is only formal."], "work_of_adhesion_J_per_m2": 2.77, "work_to_part_J_per_m2": 2.77, "work_to_part_before_sides_relax_J_per_m2": 3.09, "work_to_part_by_PET_MAD_J_per_m2": 2.29, "given_back_as_sides_relax_J_per_m2": {"film": 0.08, "ceramic": 0.23}, "contact_angle_degrees": 44, "metal_surface_energy_J_per_m2": 1.61, "ceramic_surface_energy_mean_of_both_faces_J_per_m2": 2.3, "first_layer_above_highest_ceramic_atom_angstrom": 2.27, "first_layer_to_nearest_ceramic_atom": {"Cu–Mo": {"least_angstrom": 2.67, "mean_angstrom": 2.7, "film_atoms": 6, "film_atoms_near_the_least": 6, "near_means_within_angstrom": 0.35}, "Cu–N": {"least_angstrom": 2.91, "mean_angstrom": 3.06, "film_atoms": 6, "film_atoms_near_the_least": 4, "near_means_within_angstrom": 0.35}, "Zn–Mo": {"least_angstrom": 2.75, "mean_angstrom": 2.84, "film_atoms": 6, "film_atoms_near_the_least": 6, "near_means_within_angstrom": 0.35}, "Zn–N": {"least_angstrom": 2.26, "mean_angstrom": 2.81, "film_atoms": 6, "film_atoms_near_the_least": 2, "near_means_within_angstrom": 0.35}}, "in_the_top_angstrom_of_a_cell_of_the_bare_face": "1 N and 2 Mo", "area_angstrom2": 72.2, "film_principal_strains": [0.0335, -0.0256], "angle_as_laid_between_film_shortest_in_plane_bond_and_face_shortest_repeat_degrees": 8.1, "k_mesh": [4, 2, 1], "crystals": ["Mo₂N is indexed in I41/amd, with a = 4.248 Å, c = 7.903 Å, as DFT relaxed it. It started from the Crystallography Open Database's entry 1541975, which PET-MAD relaxed first.", "CuZn is indexed in Pm-3m, with a = 2.906 Å, as DFT relaxed it. It started from the Crystallography Open Database's entry 9008814, which PET-MAD relaxed first."], "structure_relaxed_by_PET_MAD": {"cell_angstrom": [[4.248, 4.248, 0.0], [-8.495, 8.495, 0.0], [0.0, 0.0, 29.718]], "elements": ["Mo", "Mo", "Mo", "Mo", "N", "N", "N", "N", "Mo", "Mo", "Mo", "Mo", "Mo", "Mo", "Mo", "Mo", "N", "N", "N", "N", "Mo", "Mo", "Mo", "Mo", "Mo", "Mo", "Mo", "Mo", "N", "N", "N", "N", "Mo", "Mo", "Mo", "Mo", "Mo", "Mo", "Mo", "Mo", "N", "N", "N", "N", "Mo", "Mo", "Mo", "Mo", "Mo", "Mo", "Mo", "Mo", "N", "N", "N", "N", "Mo", "Mo", "Mo", "Mo", "Mo", "Mo", "Mo", "Mo", "N", "N", "N", "N", "Mo", "Mo", "Mo", "Mo", "Zn", "Zn", "Zn", "Zn", "Zn", "Zn", "Cu", "Cu", "Cu", "Cu", "Cu", "Cu", "Zn", "Zn", "Zn", "Zn", "Zn", "Zn", "Cu", "Cu", "Cu", "Cu", "Cu", "Cu", "Zn", "Zn", "Zn", "Zn", "Zn", "Zn", "Cu", "Cu", "Cu", "Cu", "Cu", "Cu", "Zn", "Zn", "Zn", "Zn", "Zn", "Zn", "Cu", "Cu", "Cu", "Cu", "Cu", "Cu"], "positions_angstrom": [[-4.236, 4.249, 5.77], [-4.236, 8.496, 5.77], [-8.483, 8.496, 5.77], [0.012, 4.249, 5.77], [-4.248, 6.371, 5.5], [-4.248, 10.618, 5.5], [-0.001, 2.123, 5.5], [-0.001, 6.371, 5.5], [-2.124, 6.373, 5.861], [-6.372, 6.373, 5.861], [2.124, 2.125, 5.861], [-2.124, 2.125, 5.861], [-2.12, 4.246, 7.546], [-2.12, 8.494, 7.546], [-6.368, 8.494, 7.546], [2.127, 4.246, 7.546], [-0.001, 8.495, 7.765], [-4.248, 8.495, 7.765], [4.247, 4.247, 7.765], [-0.001, 4.247, 7.765], [-4.254, 6.371, 7.66], [-4.254, 10.619, 7.66], [-0.006, 2.124, 7.66], [-0.006, 6.371, 7.66], [-2.124, 6.372, 9.612], [-6.372, 6.372, 9.612], [2.124, 2.124, 9.612], [-2.124, 2.124, 9.612], [-2.124, 4.248, 9.722], [-2.124, 8.496, 9.722], [-6.372, 8.496, 9.722], [2.124, 4.248, 9.722], [-4.248, 4.248, 9.832], [-4.248, 8.496, 9.832], [0.0, 0.0, 9.832], [-0.0, 4.248, 9.832], [-4.247, 6.362, 11.488], [-4.246, 10.618, 11.492], [0.003, 2.12, 11.49], [0.001, 6.37, 11.501], [-2.129, 6.435, 11.712], [-6.377, 6.434, 11.713], [2.122, 2.186, 11.712], [-2.127, 2.184, 11.713], [-2.124, 4.298, 11.779], [-2.117, 8.546, 11.774], [-6.374, 8.547, 11.775], [2.126, 4.302, 11.775], [0.007, 8.54, 13.7], [-4.265, 8.548, 13.742], [4.254, 4.285, 13.734], [-0.016, 4.293, 13.709], [-4.248, 6.431, 13.541], [-4.251, 10.666, 13.558], [-0.006, 2.165, 13.544], [-0.003, 6.421, 13.579], [-2.123, 6.406, 13.861], [-6.373, 6.417, 13.846], [2.132, 2.177, 13.846], [-2.12, 2.183, 13.861], [-2.13, 4.306, 15.666], [-2.116, 8.549, 15.598], [-6.376, 8.551, 15.673], [2.114, 4.292, 15.602], [-4.265, 4.29, 15.758], [-4.248, 8.532, 15.808], [-8.514, 8.549, 15.799], [-0.002, 4.294, 15.767], [-4.281, 6.402, 15.619], [-4.231, 10.662, 15.667], [0.064, 2.189, 15.621], [0.014, 6.414, 15.666], [-4.584, 13.13, 17.957], [-1.868, 10.401, 17.665], [-7.311, 15.893, 18.015], [-2.323, 15.158, 17.65], [0.412, 12.403, 17.959], [-5.364, 18.145, 18.025], [-4.86, 15.622, 18.165], [-2.089, 12.783, 18.335], [0.679, 9.918, 18.148], [-7.081, 13.44, 18.143], [-4.221, 10.642, 18.352], [-1.345, 7.857, 18.125], [-5.974, 14.527, 20.155], [-3.18, 11.742, 20.234], [-0.307, 8.857, 20.167], [-3.878, 16.691, 20.174], [-1.0, 13.8, 20.242], [1.793, 11.016, 20.15], [-3.468, 14.242, 20.009], [-0.714, 11.3, 20.003], [-6.341, 17.018, 20.074], [-5.688, 12.023, 20.007], [-2.744, 9.268, 20.006], [-8.46, 14.899, 20.062], [-4.572, 13.128, 22.163], [-1.74, 10.296, 22.163], [-7.404, 15.96, 22.163], [-2.448, 15.252, 22.163], [0.384, 12.42, 22.163], [-5.28, 18.084, 22.163], [-4.926, 15.606, 22.163], [-2.094, 12.774, 22.163], [0.738, 9.942, 22.163], [-7.05, 13.482, 22.163], [-4.218, 10.65, 22.163], [-1.386, 7.818, 22.163], [-5.988, 14.544, 24.218], [-3.156, 11.712, 24.218], [-0.324, 8.88, 24.218], [-3.864, 16.668, 24.218], [-1.032, 13.836, 24.218], [1.8, 11.004, 24.218], [-3.51, 14.19, 24.218], [-0.678, 11.358, 24.218], [-6.342, 17.022, 24.218], [-5.634, 12.066, 24.218], [-2.802, 9.234, 24.218], [-8.465, 14.898, 24.218]]}, "structure_relaxed_by_DFT": {"cell_angstrom": [[4.248, 4.248, 0.0], [-8.495, 8.495, 0.0], [0.0, 0.0, 29.718]], "elements": ["Mo", "Mo", "Mo", "Mo", "N", "N", "N", "N", "Mo", "Mo", "Mo", "Mo", "Mo", "Mo", "Mo", "Mo", "N", "N", "N", "N", "Mo", "Mo", "Mo", "Mo", "Mo", "Mo", "Mo", "Mo", "N", "N", "N", "N", "Mo", "Mo", "Mo", "Mo", "Mo", "Mo", "Mo", "Mo", "N", "N", "N", "N", "Mo", "Mo", "Mo", "Mo", "Mo", "Mo", "Mo", "Mo", "N", "N", "N", "N", "Mo", "Mo", "Mo", "Mo", "Mo", "Mo", "Mo", "Mo", "N", "N", "N", "N", "Mo", "Mo", "Mo", "Mo", "Zn", "Zn", "Zn", "Zn", "Zn", "Zn", "Cu", "Cu", "Cu", "Cu", "Cu", "Cu", "Zn", "Zn", "Zn", "Zn", "Zn", "Zn", "Cu", "Cu", "Cu", "Cu", "Cu", "Cu", "Zn", "Zn", "Zn", "Zn", "Zn", "Zn", "Cu", "Cu", "Cu", "Cu", "Cu", "Cu", "Zn", "Zn", "Zn", "Zn", "Zn", "Zn", "Cu", "Cu", "Cu", "Cu", "Cu", "Cu"], "positions_angstrom": [[-4.236, 4.249, 5.77], [-4.236, 8.496, 5.77], [-8.483, 8.496, 5.77], [0.012, 4.249, 5.77], [-4.248, 6.371, 5.5], [-4.248, 10.618, 5.5], [-0.001, 2.123, 5.5], [-0.001, 6.371, 5.5], [-2.124, 6.373, 5.861], [-6.372, 6.373, 5.861], [2.124, 2.125, 5.861], [-2.124, 2.125, 5.861], [-2.12, 4.246, 7.546], [-2.12, 8.494, 7.546], [-6.368, 8.494, 7.546], [2.127, 4.246, 7.546], [-0.001, 8.495, 7.765], [-4.248, 8.495, 7.765], [4.247, 4.247, 7.765], [-0.001, 4.247, 7.765], [-4.254, 6.371, 7.66], [-4.254, 10.619, 7.66], [-0.006, 2.124, 7.66], [-0.006, 6.371, 7.66], [-2.124, 6.372, 9.612], [-6.372, 6.372, 9.612], [2.124, 2.124, 9.612], [-2.124, 2.124, 9.612], [-2.124, 4.248, 9.722], [-2.124, 8.496, 9.722], [-6.372, 8.496, 9.722], [2.124, 4.248, 9.722], [-4.248, 4.248, 9.832], [-4.248, 8.496, 9.832], [0.0, 0.0, 9.832], [0.0, 4.248, 9.832], [-4.248, 6.36, 11.487], [-4.248, 10.618, 11.497], [0.0, 2.137, 11.486], [-0.0, 6.37, 11.503], [-2.127, 6.382, 11.72], [-6.376, 6.381, 11.728], [2.127, 2.125, 11.728], [-2.121, 2.124, 11.72], [-2.123, 4.253, 11.785], [-2.113, 8.505, 11.798], [-6.37, 8.501, 11.788], [2.108, 4.246, 11.798], [0.013, 8.497, 13.629], [-4.256, 8.494, 13.704], [4.26, 4.258, 13.705], [-0.009, 4.253, 13.628], [-4.244, 6.38, 13.548], [-4.246, 10.624, 13.576], [0.0, 2.124, 13.548], [0.002, 6.376, 13.587], [-2.12, 6.383, 13.854], [-6.372, 6.388, 13.855], [2.126, 2.119, 13.856], [-2.123, 2.127, 13.854], [-2.121, 4.255, 15.627], [-2.094, 8.511, 15.57], [-6.371, 8.496, 15.628], [2.1, 4.25, 15.57], [-4.247, 4.272, 15.648], [-4.241, 8.513, 15.772], [-8.497, 8.493, 15.771], [0.004, 4.241, 15.648], [-4.265, 6.391, 15.632], [-4.247, 10.624, 15.674], [0.019, 2.122, 15.633], [0.006, 6.38, 15.684], [-4.604, 13.103, 17.969], [-1.874, 10.358, 17.646], [-7.331, 15.912, 18.021], [-2.352, 15.15, 17.641], [0.39, 12.417, 17.969], [-5.38, 18.097, 18.022], [-4.87, 15.584, 18.16], [-2.108, 12.757, 18.293], [0.655, 9.932, 18.154], [-7.085, 13.433, 18.118], [-4.236, 10.636, 18.34], [-1.378, 7.832, 18.119], [-5.987, 14.505, 20.144], [-3.208, 11.752, 20.221], [-0.315, 8.833, 20.148], [-3.897, 16.686, 20.149], [-1.006, 13.764, 20.221], [1.772, 11.01, 20.143], [-3.457, 14.251, 19.988], [-0.755, 11.267, 19.983], [-6.354, 17.006, 20.073], [-5.719, 11.982, 19.997], [-2.743, 9.288, 20.0], [-8.478, 14.884, 20.032], [-4.584, 13.113, 22.136], [-1.752, 10.281, 22.136], [-7.416, 15.945, 22.136], [-2.46, 15.237, 22.136], [0.372, 12.405, 22.136], [-5.292, 18.069, 22.136], [-4.938, 15.591, 22.136], [-2.106, 12.759, 22.136], [0.726, 9.927, 22.136], [-7.062, 13.467, 22.136], [-4.23, 10.635, 22.136], [-1.398, 7.803, 22.136], [-6.0, 14.529, 24.191], [-3.168, 11.697, 24.191], [-0.336, 8.865, 24.191], [-3.876, 16.653, 24.191], [-1.044, 13.821, 24.191], [1.788, 10.989, 24.191], [-3.522, 14.175, 24.191], [-0.69, 11.343, 24.191], [-6.354, 17.007, 24.191], [-5.646, 12.051, 24.191], [-2.814, 9.219, 24.191], [-8.478, 14.883, 24.191]]}, "run_times": ["search of a film's placings with PET-MAD (120 atoms): 56 s on 16 vCPUs (Intel Xeon).", "r²SCAN+rVV10 relaxation of a slab, 5 runs (48 to 120 atoms): 40 to 656 s each on 16 vCPUs (AMD EPYC, Intel Xeon)."]}